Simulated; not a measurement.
{"formula": "Ag4P2S7", "space_group": "C2/c", "property": "doping limits", "method": {"name": "r²SCAN supercells of the charged native defects, at one k-point, corrected for their size, and set against HSE06's band edges", "program": "VASP 6.6.1, with our DFT code for the band edges and the permittivity, and pydefect 0.10.1 for the correction", "known_error": "Where two crystals' limits differed by 0.75 eV or more, the one with the lower value had reached the higher measured carrier density in 26 of 26 p-type pairs, mostly against three oxides, and 36 of 47 n-type ones, and in wide gaps the limits can be too hopeful by 0.7 eV or more."}, "notes": ["The limits are from vacancies of Ag, P and S; the vacancy of a whole P₂S₇ ion; interstitial Ag, P and S; the antisites S on Ag, S on P, Ag on S, P on Ag and P on S. Of the sites of S, only three were calculated. Net charges are in brackets, with any spin. With its electrons paired, each is taken at its usual charges, or, if it has none, at growing charges of both signs, up to one that is too great for it, and beyond 4 only as far as its ions' full charges lead. Unpaired electrons are tried where one of those states has a level for them. A listed state needn't be the defect's stable one anywhere in the gap, and at a high charge may include carriers that the host traps beside it. No molecular ion was calculated as an interstitial. The supercell has 78 atoms, and its images lie 10.9 Å apart. There, at one mean-value k-point, away from Γ, VASP relaxed 68 defect structures with PBEsol, and then, with r²SCAN, each defect's best at each charge that it held. A relaxation stops, often at its first step in the second functional, once it is predicted to gain under 4 meV more in the first or 8 meV in the second, and that gain is counted. One that runs out of steps may have up to 50 meV left. The size correction (after Kumagai and Oba) uses a static permittivity of 8.6 to 11.7 by axis.", "A limit is the Fermi level at which the first of these native defects costs nothing, and says nothing of whether a dopant dissolves or is shallow.", "The remaining notes are on the crystal's structure and ground state.", "r²SCAN puts Cu's and Ag's filled d levels too high, so such a compound's gap is typically 0.6 to 1.1 eV too narrow, and can close."], "caution": "Some of these results are doubtful; see the notes after them.", "structure": {"cell": {"a": 10.881, "b": 6.547, "c": 16.333, "beta": 106.73}, "sites": [["Ag", "8f", 0.0394, 0.2153, 0.0538], ["Ag", "8f", 0.2421, 0.2084, 0.662], ["P", "8f", 0.1088, 0.1779, 0.8567], ["S", "4e", 0, -0.0024, 0.25], ["S", "8f", 0.0047, 0.3654, 0.5993], ["S", "8f", 0.1731, 0.064, 0.4359], ["S", "8f", 0.2439, 0.1786, 0.1766]], "relaxed_in": "r²SCAN", "starting_structure": "a measured one from the Crystallography Open Database"}, "values": {"host_band_gap_eV": 2.9, "p_type_limit_above_valence_band_eV": null, "n_type_limit_below_conduction_band_eV": 1.74, "growth_for_these_limits": "the best for each doping"}, "ground_state": {"method": "r²SCAN", "program": "our DFT code", "energy_above_hull_meV_per_atom": 0, "magnetic_order": "none"}, "notes_on_the_results": {"notes": ["Aligned by the mean electrostatic potential, HSE06's valence-band top lies 0.48 eV below r²SCAN's, and its conduction-band bottom 0.23 eV above r²SCAN's, whose gap is 2.19 eV with the supercell's settings. The chemical potentials are bounded by the crystal's competing phases, calculated in our DFT code with r²SCAN at 0 K. Any lower form of its own formula is ignored.", "p-type limit: not settled, since the whole cell rearranged around interstitial P (5+), which might pin first. The structures that did settle put it at 0.04 eV or more, counted from the valence-band top into the gap. With the Fermi level at that value, interstitial Ag (+) costs nothing. This is with chemical potentials, counted from the elements at 0 K, of −0.46 eV for Ag, −0.78 eV for P and 0.00 eV for S, in equilibrium with elemental S and solid P₄S₁₀ from the Materials Project.", "In that growth, with the Fermi level at the valence-band top, the formation energies, in the order in which the donors would pin it, are −0.04 eV for interstitial Ag (+), 0.43 eV for the S vacancy (2+), 0.92 eV for P on Ag (2+), 0.56 eV for S on Ag (+), 0.75 eV for Ag on S (+), 1.01 eV for the S vacancy (+, spin 1/2), 1.41 eV for P on Ag (+, spin 1/2) and 1.49 eV for S on P (+). For the P₂S₇ vacancy (4+) there is only a rough estimate from PBEsol, by which it would pin the Fermi level later. Interstitial Ag (+) has 3 S at 2.41 to 2.80 Å and 1 Ag at 2.90 Å.", "n-type limit: 1.74 eV, counted from the conduction-band bottom into the gap. With the Fermi level there, the Ag vacancy (−) costs nothing. This is in the growth that favours n-type doping most, with chemical potentials, counted from the elements at 0 K, of −0.35 eV for Ag, −0.35 eV for P and −0.18 eV for S, in equilibrium with solid Ag₃PS₄ from the Materials Project and solid Ag₂PS₃ from the Materials Project.", "In that growth, with the Fermi level at the conduction-band bottom, the formation energies, in the order in which the acceptors would pin it, are −1.74 eV for the Ag vacancy (−), −1.22 eV for the S vacancy (2−), −0.46 eV for P on S (−), −0.64 eV for interstitial S (2−), −0.24 eV for the S vacancy (−, spin 1/2), −0.56 eV for Ag on S (3−), −0.47 eV for interstitial S (3−, spin 1/2), −0.16 eV for Ag on S (4−, spin 1/2), 0.24 eV for Ag on S (2−, spin 1/2), 0.61 eV for Ag on S (−) and 0.76 eV for interstitial S (−, spin 1/2). Where a defect costs more at a greater charge, by these energies it never takes that charge with the Fermi level in the gap. For the P vacancy (5−) there is only a rough estimate from PBEsol, by which it would pin the Fermi level later. Around the Ag vacancy (−), its 4 nearest S (at first 2.54 to 2.90 Å away) move by up to 0.3 Å outwards and 0.1 Å inwards.", "HSE06 often falls short in a gap this wide. DD-RSH-CAM, a hybrid whose exact exchange follows the crystal's screening in r²SCAN, puts the band edges 3.4 eV apart, by our DFT code and without spin–orbit coupling. With its edges in place of HSE06's, the same defects would give an n-type limit of 1.93 eV. In our tests on four oxides and nitrides, published n-type limits lay within about 0.2 eV of DD-RSH-CAM's, and three p-type ones between the two hybrids'.", "S on Ag (3+), S on Ag (2+), Ag on S (3+), Ag on S (2+), P on Ag (4+) and P on Ag (3+) are left out, since each doesn't hold that charge here, and takes electrons from the valence band or from distant atoms. Whether a defect holds a charge was tested only in PBEsol or r²SCAN, so a state that is left out might be held with the Fermi level between r²SCAN's band edge and HSE06's."]}, "run_times": {"this_property": ["Our DFT code, r²SCAN single point (26 atoms, 15 k-points): 15 s on 4 vCPUs (AMD EPYC).", "Our DFT code, HSE06 single point with band energies (26 atoms, 15 k-points, bands at 2 k-points): 4.5 min on 16 vCPUs (AMD EPYC).", "Our DFT code, r²SCAN single point with band energies (26 atoms, 36 k-points, bands at 4 k-points): 11 s on 16 vCPUs (AMD EPYC).", "Our DFT code, r²SCAN DFPT Γ-point phonons, permittivity and Born charges with their ground state (26 atoms, 32 k-points, further k-points of its own for the field's response): 2.5 min on 16 vCPUs (AMD EPYC).", "pydefect, finite-size charge corrections, 87 runs: 2 to 4 s each on 4 vCPUs, summing to 3.5 min.", "Our DFT code, r²SCAN DFPT permittivity and Born charges with their ground state (26 atoms, 32 k-points, further k-points of its own for the field's response): 53 s on 16 vCPUs (AMD EPYC).", "Our DFT code, RPA@r²SCAN dielectric matrix at one q-point with its ground state (26 atoms, 3 k-points, 2,324 empty bands, 100 eV screening cutoff): 3.2 min on 16 vCPUs (AMD EPYC).", "Our DFT code, DD-RSH-CAM single point (26 atoms, 15 k-points): 3.1 min on 16 vCPUs (AMD EPYC).", "Our DFT code, DD-RSH-CAM's screened stand-in single point with band energies (26 atoms, 15 k-points, bands at 2 k-points): 4.2 min on 16 vCPUs (AMD EPYC).", "Its runs, timed or not, include those on the perfect crystal, and any on an element, but not those behind its hull of competing phases."]}}